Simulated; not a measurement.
{"formula": "Cr2F5", "space_group": "C2/c", "property": "dielectric response", "method": {"name": "r²SCAN+U (U = 1 eV on Cr) finite displacements for the vibrations and the Born charges, by forces and Berry phases, and HSE06 perturbation theory for the electronic permittivity, at 0 K, in its magnetic order", "program": "dft", "known_error": "In our tests of this method on magnetic insulators in which HSE06 gave a value, most of them with a U, the electronic permittivity was typically 5% from the measured one (12 crystals, whose mean errors reached 10%), and the static one typically 7% (15, many measured at room temperature, whose mean errors reached 21%)."}, "notes": ["Perturbation theory here doesn't take r²SCAN with spin, so the electronic permittivity is HSE06's, on the same structure.", "The indices and the reflectance, at normal incidence, hold well below the gap and above the vibrations, and the polarisability is by Clausius and Mossotti's relation. A single permittivity is a mean over directions, and the single index and the reflectance follow from the mean electronic permittivity. The principal indices are listed lowest first, and the birefringence is their spread.", "Tensors have x along a and y in the plane of a and b, and a Born tensor is that of the atom at its site's listed position, with a row for each direction of the field. An element's sites are numbered in the structure's order.", "The listed frequencies are harmonic, at Γ and transverse, with each degenerate set given once. Stability away from Γ wasn't calculated.", "The remaining notes are on the crystal's structure and ground state.", "In our tests on five chlorides and bromides, the gap in r²SCAN with a U was up to 1.5 eV too narrow. We have tested no fluoride, whose gap may be several eV too narrow.", "r²SCAN+U can choose the wrong magnetic order, or give one to a crystal that really has none."], "caution": "Some of these results are doubtful; see the notes after them.", "structure": {"cell": {"a": 7.809, "b": 7.456, "c": 7.131, "beta": 120.53}, "sites": [["Cr", "4c", 0.25, 0.25, 0], ["Cr", "4d", 0.25, 0.25, 0.5], ["F", "4e", 0, 0.1842, 0.25], ["F", "8f", 0.1326, 0.2232, 0.6787], ["F", "8f", 0.1811, 0.4957, 0.4603]], "relaxed_in": "r²SCAN+U (U = 1 eV on Cr)", "starting_structure": "a measured one from the Crystallography Open Database"}, "values": {"static_permittivity": 5.37, "electronic_permittivity": 2.47, "ionic_permittivity": 2.9, "refractive_index": 1.57, "principal_refractive_indices": [1.55, 1.58, 1.585], "birefringence": 0.036, "reflectance_below_the_gap": 0.049, "electronic_polarisability_Å3_per_formula_unit": 7.02, "static_permittivity_tensor": [[6.44, 0, -0.01], [0, 4.65, 0], [-0.01, 0, 5.02]], "electronic_permittivity_tensor": [[2.43, 0, -0.05], [0, 2.5, 0], [-0.05, 0, 2.49]], "born_charges_e": [{"site": "Cr1", "mean": 2.29, "tensor": [[1.69, -0.16, -0.1], [-0.34, 2.67, -0.15], [0.05, 0.07, 2.51]]}, {"site": "Cr2", "mean": 3.42, "tensor": [[3.27, 0.19, -0.05], [-0.29, 3.51, -0.17], [-0.11, 0.18, 3.48]]}, {"site": "F1", "mean": -1.18, "tensor": [[-1.2, 0, -0.78], [0, -0.55, 0], [-0.82, 0, -1.81]]}, {"site": "F2", "mean": -1.13, "tensor": [[-1.32, -0.06, 0.49], [0.01, -0.53, 0.03], [0.47, -0.01, -1.52]]}, {"site": "F3", "mean": -1.14, "tensor": [[-0.55, 0.06, -0.03], [0.05, -2.28, 0.02], [-0.03, 0.04, -0.57]]}], "infrared_active_frequencies_cm-1": [115, 121, 134, 144, 148, 167, 204, 213, 215, 220, 250, 251, 271, 284, 410, 414, 421, 425, 458, 499, 527, 536, 571, 571], "permittivity_that_each_adds": [0.01, 0.69, 0.09, 0.0, 0.0, 0.02, 0.02, 0.2, 0.0, 0.02, 0.02, 0.1, 0.18, 0.09, 0.17, 0.01, 0.0, 0.0, 0.0, 0.5, 0.0, 0.28, 0.0, 0.5], "other_optical_frequencies_cm-1": [45, 120, 144, 174, 211, 222, 263, 268, 297, 297, 482, 488, 559, 603, 625], "highest_polar_longitudinal_frequency_cm-1": 729}, "ground_state": {"method": "r²SCAN+U", "program": "dft", "energy_above_hull_meV_per_atom": 10, "magnetic_order": "antiferromagnetic"}, "notes_on_the_results": {"notes": ["Of the 2.90 that the ions add to the mean permittivity, 0.69 comes from the vibration at 121 cm⁻¹ (kinetic energy 77% Cr and 23% F), 0.50 from that at 571 cm⁻¹ (72% F and 28% Cr) and 0.50 from that at 499 cm⁻¹ (67% F and 33% Cr). The polar vibrations' mean frequency, weighted by what each adds and taken over inverse squares, is 205 cm⁻¹.", "The lowest optical vibration's kinetic energy is 100% F, and the highest one's 100% F.", "Where the gap without exact exchange is narrow or closed, as it is here, HSE06's electronic permittivity can be far off.", "The structure's symmetry forbids piezoelectricity.", "For comparison, the crystal was relaxed again and calculated wholly in PBEsol, with a U of 2.8 eV on Cr. Its volume there is 0.4% larger. That gives a mean electronic permittivity of 2.91 and a static one of 5.87, with the lowest vibration at 42 cm⁻¹. That relaxation, and any run in PBEsol with phonons or Berry phases, count in this record's times, but not in its values.", "The remaining notes are on the crystal's structure and ground state.", "The lowest calculated mixture of competing phases rests on the fitted energy of Cr, with which that metal's compounds are usually off by 0.1 eV for each of its atoms, and seldom by over 0.3. Alloys and other metal-rich compounds of Cr are left out in r²SCAN+U, and one of them might lower the mixture.", "In rougher runs, whose k-points may differ, another magnetic order has nearly the lowest one's energy, and a gap in r²SCAN+U that is about 0.4 eV wider."]}, "run_times": {"this_property": ["r²SCAN+U finite-difference Γ-point phonons with their ground state (28 atoms, 72 k-points, spin-polarised): 51 min on 16 vCPUs (AMD EPYC).", "r²SCAN+U single point with Berry-phase polarisation, 22 runs (28 atoms, 150 k-points, spin-polarised): 3.0 to 6.7 min each on 16 vCPUs (AMD EPYC), summing to 2.1 h.", "HSE06 single point (28 atoms, 3×3×3 k-mesh, spin-polarised): 5.1 min on 16 vCPUs (AMD EPYC).", "HSE06 DFPT permittivity and Born charges with their ground state (28 atoms, 3×3×3 k-mesh, spin-polarised): 40 min on 32 vCPUs (AMD EPYC).", "PBEsol+U single point, 2 runs (28 atoms, 36 k-points, spin-polarised): 10 to 30 s each on 4 vCPUs (AMD EPYC).", "PBEsol+U single point (28 atoms, 120 k-points, spin-polarised): 18 s on 16 vCPUs (AMD EPYC).", "PBEsol+U search for the lowest filling of the orbitals (28 atoms, 8 k-points, spin-polarised, light settings): 62 s on 4 vCPUs (AMD EPYC).", "PBEsol+U relaxation (28 atoms, 36 k-points, spin-polarised, 7 steps): 17 s on 16 vCPUs (AMD EPYC).", "PBEsol+U single point with band energies, 3 runs (28 atoms, 120 k-points, spin-polarised): from 27 s (bands at 50 k-points) to 34 s (bands at 77 k-points) on 16 vCPUs (AMD EPYC), summing to 88 s.", "PBEsol+U DFPT Γ-point phonons, permittivity and Born charges with their ground state (28 atoms, 72 k-points, 192-point k-mesh for the field's response in a reduced basis, spin-polarised): 74 min on 16 vCPUs (AMD EPYC).", "Together these used 90 vCPU-hours."]}}